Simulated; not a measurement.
{"formula": "Cs3BiO3", "space_group": "P2_13", "property": "surface energy and band edges", "of": {"face": "(1 0 0)", "termination": "Cs2O, with O at 1.54 Å beneath it as cut"}, "method": {"name": "r²SCAN+rVV10 on a slab, with HSE06 for the band edges that are marked so", "program": "dft", "known_error": "In our tests on ten faces, ionisation energies were on average 0.4 eV off in HSE06 and 0.8 in r²SCAN, and up to 1.1 and 1.7 too low (MgO), and seven faces' affinities 0.3 and 0.4 eV off on average, and up to 0.9 and 1.2; the surface energy is untested."}, "notes": ["The band edges are the crystal's own, and leave out the face's states in the gap.", "The cut breaks 12.0 Cs–O (2.85 to 3.17 Å) bonds per nm², for the two new faces together.", "The slab is bare and stoichiometric. A learned potential (PET-OMat) chose its cut and starting positions, from which r²SCAN+rVV10 relaxed it, with its middle held. A reconstruction may have been missed.", "The remaining notes are on the crystal's structure and ground state.", "Without spin–orbit coupling, a wide gap in r²SCAN+rVV10 of an oxide of Bi is typically within about 10% of the measured edge of absorption."], "caution": "Some of these results are doubtful; see the notes after them.", "structure": {"cell": {"a": 9.126}, "sites": [["Cs", "4a", 0.0289, 0.0289, 0.0289], ["Cs", "4a", 0.532, 0.532, 0.532], ["Cs", "4a", 0.7716, 0.7716, 0.7716], ["Bi", "4a", 0.2607, 0.2607, 0.2607], ["O", "12b", 0.0385, 0.255, 0.2979]], "relaxed_in": "r²SCAN+rVV10", "starting_structure": "a calculated one from the Materials Project", "slab": {"atoms": 84, "thickness_A": 27.4, "surface_cell": {"a": 9.13, "b": 9.13, "gamma": 90.0}}}, "values": {"surface_energy_J_per_m2": 0.4, "ionisation_energy_eV": 3.57, "electron_affinity_eV": 0.01, "ionisation_energy_hse06_eV": 4.06, "electron_affinity_hse06_eV": -0.23, "filled_surface_states_above_valence_top_eV": 0.22, "tensile_surface_stress_averaged_over_directions_N_per_m": 0.3, "outer_atoms_move_out_from_slab_middle_A": {"O": -0.14, "Cs": 0.03}}, "ground_state": {"method": "r²SCAN+rVV10", "program": "dft", "energy_above_hull_meV_per_atom": 0, "magnetic_order": "none"}, "notes_on_the_results": {"notes": ["Those differ slightly, which adds to the error of any difference between the runs, and can by itself fail a check.", "The values leave out spin–orbit coupling, which takes the crystal's gap from 3.56 to 3.50 eV, and can move both band edges.", "Another cut of this face gives 0.46 J/m².", "The remaining notes are on the crystal's structure and ground state.", "Learned potentials relaxed some other structures of this formula and put them higher, and DFT didn't calculate them, so one may still be lower."]}, "run_times": {"this_property": ["The learned potential PET-OMat, first guess at the structure, which DFT may not use (28 atoms): 7 s on 4 vCPUs (Intel Xeon).", "The learned potential PET-OMat, screening and relaxations of candidate slabs, 5 runs: from 2.1 min (at most 128 atoms, 1 face) to 7.5 min (at most 128 atoms, 8 faces) on 16 vCPUs (AMD EPYC), summing to 19 min.", "r²SCAN+rVV10 relaxation in a fixed cell, 6 runs (4 k-points, cell with vacuum): from 36 s (56 atoms, 6 steps) to 2.1 min (84 atoms, 6 steps) on 16 vCPUs, summing to 9.0 min.", "r²SCAN+rVV10 single point, 12 runs: from 26 s (56 atoms, 2 k-points, cell with vacuum) to 6.4 min (168 atoms, 2 k-points, cell with vacuum) on 16 vCPUs (Intel Xeon), summing to 26 min.", "r²SCAN+rVV10 single point, 4 runs (28 atoms): from 31 s (3×3×3 k-mesh) to 68 s (20 k-points) on 4 vCPUs (Intel Xeon), summing to 3.2 min.", "r²SCAN+rVV10 single point (168 atoms, 15 k-points, cell with vacuum): 18 min on 32 vCPUs (Intel Xeon).", "r²SCAN+rVV10 single point with band energies, 3 runs (84 atoms, bands at 12 k-points, cell with vacuum): from 3.3 min (6 k-points) to 3.8 min (9 k-points) on 16 vCPUs (Intel Xeon), summing to 11 min.", "r²SCAN+rVV10 single point with band energies, 2 runs (28 atoms, bands at 1 k-point): 20 s (2×2×2 k-mesh) and 30 s (3×3×3 k-mesh) on 4 vCPUs (Intel Xeon).", "HSE06 single point with band energies (28 atoms, 2×2×2 k-mesh, bands at 1 k-point): 40 s on 16 vCPUs (AMD EPYC).", "HSE06 single point, 3 runs (56 atoms, cell with vacuum): from 88 s (2 k-points) to 3.6 min (4 k-points) on 16 vCPUs (Intel Xeon), summing to 7.5 min.", "r²SCAN+rVV10 single point, 2 runs (84 atoms, cell with vacuum): 4.9 min (4 k-points) and 17 min (25 k-points) on 16 vCPUs (Intel Xeon).", "Together these used 35 vCPU-hours.", "These runs were for 5 cuts of its faces together."]}}